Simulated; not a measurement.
{"defect": "a vacancy of Se", "passivant": "H", "place": "1.6 Å into the monolayer WSe₂ from interface 1, monolayer WSe₂ under amorphous Al₂O₃", "stack": "amorphous Al₂O₃ on monolayer WSe₂", "series": ["the passivants of one Se vacancy (at Se30, a vacancy of Se) in a stack of amorphous Al₂O₃ on monolayer WSe₂, by the passivant"], "model": "The clean cell has 220 atoms and is 13.2 × 11.4 Å in the plane. It repeats 6 Å of monolayer WSe₂ and 13 Å of amorphous Al₂O₃, with no vacuum. The periodic stack alternates unstrained monolayer WSe₂ with amorphous Al₂O₃, whose outermost O atoms are 11 Å apart, across van der Waals gaps. The oxide's faces have 2.7 H atoms per nm², in six hydroxyl groups and one water molecule that is bound to Al. The oxide was melted and quenched alone, between flat walls, on the learned potential NEP89, and then annealed on the learned potential PET-MAD, while a restraint kept the film from polarising along the normal. This one was chosen from 8 that r²SCAN+rVV10 relaxed, by their energies, gaps, built-in fields and odd coordinations. r²SCAN+rVV10 aged it by keeping whichever of 126 local disturbances lowered it, and relaxed its atoms and its period. It is one model of many possible local structures.", "method": "Plane-wave PAW DFT in our DFT code, with waves that fade out about a cutoff of 510 eV and end at 561, the one k-point (¼, ¼, ¼) and 0.01 eV of Gaussian smearing. The meta-GGA r²SCAN and the screened hybrid HSE06 each relaxed all the atoms, at a fixed lattice. In this stack r²SCAN has rVV10 and HSE06 has D3(BJ), and the others have no dispersion. In the model that corrects for periodic images, the sheet has its bulk crystal's permittivities over one layer's spacing, and a further 0.6 Å of vacuum, with smoothed edges, parts it from the insulator on each side. That width was fitted to the far atoms' potentials in 58 charged states of such stacks with glasses, and in five with h-BN. The learned potential PET-MAD, which knows no charge, relaxed 48 starts of the bare defect and 42 with the passivant, and proposed their forms. Rough neutral single points, and then the relaxed states' orbitals, suggested which charges could be stable with the Fermi level between about -0.2 and 2.0 eV on HSE06's scale below. No charge past ±4 was tried, nor past ±2 in a cell that differs from the clean one only by an O atom or an added H. r²SCAN relaxed the likeliest forms, and any that were built by rule, with the charge +2, +1, 0, −1, −2, −3 or −4 when bare and +1, 0, −1, −2 or −3 with the passivant. In each charge that the bare defect or the passivated one held, it also relaxed any new form among the lowest two that another learned potential found from those forms and 32 or more distortions. For the bare and the passivated defect that search had two rounds, whose starts and forms are counted together, repeats included. The second had more and other distortions, and handed up to twice as many forms to r²SCAN. Where the sheet had slid so far as to carry the defect to another site, a further start had it put back. HSE06 relaxed the lowest of them, and further starts. Each charge's lowest state was then solved again with a free spin and a search for lower electronic states. A charge counts only if it stays at the defect, and its periodic images are removed by this study's own solution of Komsa and Pasquarello's model for layered dielectrics. The single points are only of the charges that HSE06 holds. So small a cell can't show a shallow level. A layer's band edges are calculated apart, in the same functional on a k-mesh, and lined up by the potential at its inner atoms. They are the bulk material's, and lack a thin layer's confinement, though a monolayer's are those of the lone sheet. A crystal's have r²SCAN's shift from spin–orbit coupling, which nothing else has, and a glass's lie in the tails of its bands. No energy has vibrations or temperature.", "known_errors": "Against 10 measured activation energies of H₂'s reaction with dangling bonds and of the H's loss, with zero-point terms, HSE06 was 0.35 eV off on average (16% of their size). That missed our marks, but beat predicting no change between like cases. The others' mean misses were: HISS 0.36 eV (17%), r²SCAN 0.39 eV (18%). At the Si and Ge of a channel, its barriers counted from H₂ in the gas were on average 0.33 eV too low (21%), and its energies to free an H atom 0.48 eV too high (18%). Some of the measured barriers count from H₂ dissolved in the oxide, which could move that first error by 0.1 eV (6%) either way. Those are all in Si, SiGe, SiC or SiO₂, and no other material's, passivant's or step's energy was checked. r²SCAN's anharmonic X–H stretches were on average 2.6% from 12 measured ones, some of them on free surfaces. That failed our check, as it did no better between like cases than predicting no change. Against 10 measured levels of dangling bonds at Si and SiC under SiO₂, HSE06 was 0.58 eV off on average (28% of the gap). That failed our check, as it did no better between like cases than predicting no change. On Si its +1/0 levels were on average 0.31 eV too low (28%), and its 0/−1 levels 0.13 eV too high (12%). On SiC those of a C adatom over a second-layer C, which may not be the measured centre, were 2.01 eV too high (62%). Against 46 measured levels of main-group defects in bulk crystals, placed in the middle of such stacks' channels, HSE06 gave a value for 43, and was 0.13 eV off on average (7% of the gap). That missed our marks, but beat predicting no change between like cases. Against 24 measured levels of transition metals placed likewise, HSE06 was 0.18 eV off on average (13% of the gap). That passed our check. Against 9 measured levels in insulators, which are less surely assigned, HSE06 gave a value for 7, and was 0.54 eV off on average (8% of the insulator's calculated gap), mostly too low. That missed our marks, but beat predicting no change between like cases. Against 36 measured valence offsets at insulators, HSE06 was 0.73 eV off on average (36% of their size), mostly too low. That missed our marks, but beat predicting no change between like cases. HSE06's isotropic hyperfine couplings were a median of 22% from 9 measured ones. That missed our marks, but beat predicting no change between like cases. A 4×4 k-mesh moved r²SCAN's formation energies of seven defects by up to 0.03 eV (about 1%) in a stack on Si that is 12 Å wide, and a Si vacancy's by 0.18 eV (about 5%) in one of 11 Å. The search for forms had one round unless the method says two, and it can miss a lower one, above all in a glass. After one round, a harder search put some charge over 0.1 eV lower in r²SCAN in 18 of 70 random defects, by 0.55 eV on average (19% of those formation energies) and up to 1.3. After two, a third round did so in 8 of 50 others, by 0.47 eV on average (23% of those formation energies) and up to 1.0. A state with fewer than two unpaired electrons had our DFT code's light search for lower electronic states, and its standard one lowered none of 180 such states. In 139 defects, VASP's r²SCAN levels on the same structures differed by 0.02 eV on average (0.8% of the first layer's HSE06 gap). In 73 cases drawn at random, a wider search from another seed found a passivated form over 0.1 eV lower in r²SCAN for 21, by up to 3.44 eV (74% of its binding energy). In 69 cases, VASP's r²SCAN binding energy on the same structures differed by 0.03 eV on average (0.5%).", "notes": ["In HSE06's charge +1 the passivant has left the vacancy's neighbours, and bonds only to O116. That charge's energies and levels are those of the open vacancy with the passivant beside it.", "The lone interstitial: In HSE06's charge +1 it brings the new bond O156–H221. In HSE06's charge −1 it brings the new bonds Al98–O114, Al106–O156 and Al106–H221. In HSE06's charge +1 the whole sheet has slid along the film, as only so small a cell allows. That is in its energy.", "At a level outside the gap of monolayer WSe₂, one of the two charges would in time give its carrier to those bands. It stays at the defect here, since this thin cell's gap is wider or its own atoms hold it.", "Bare: In HSE06's charge 0 and −2 the whole sheet has slid along the film, as only so small a cell allows. That is in its energy.", "With the passivant: In r²SCAN charge +1 lies 0.28 eV lower, by its relaxation alone, once the defect has moved to a site nearby, which isn't counted here.", "With the passivant: In HSE06's charge +1, −1 and −2 the whole sheet has slid along the film, as only so small a cell allows. That is in its energy.", "With the passivant: In charge +1 it lies 0.4 Å into the amorphous Al₂O₃ from interface 1, monolayer WSe₂ under amorphous Al₂O₃."], "conventions": "Edges, levels and orbitals count from each functional's own valence edge of monolayer WSe₂, where that layer comes nearest to the bare defect, though a lone interstitial inside that layer counts from the edge at its own place. A built-in field makes that edge vary with depth, which moves any energy that changes the charge. A binding energy is what it takes to remove the passivant, and a reaction energy is negative where passivation gives energy off. An energy at an edge or at mid-gap has the Fermi level there in monolayer WSe₂, and each defect in its lowest held charge. Atoms keep their numbers in the clean stack, added ones follow those, and z runs across the layers. Each near atom is at its periodic image nearest the defect, so a bond may cross the cell's edge. An IAO charge is an atom's charge in our DFT code's intrinsic atomic orbitals.", "band_edges_eV": {"HSE06": {"monolayer WSe₂": {"valence": 0.0, "conduction": 1.75}, "amorphous Al₂O₃": {"valence": -2.43, "conduction": 3.01}}, "HISS": {"monolayer WSe₂": {"valence": 0.0, "conduction": 1.82}, "amorphous Al₂O₃": {"valence": -3.02, "conduction": 3.49}}, "TASK": {"monolayer WSe₂": {"valence": 0.0, "conduction": 1.49}, "amorphous Al₂O₃": {"valence": -1.91, "conduction": 4.21}}, "r²SCAN": {"monolayer WSe₂": {"valence": 0.0, "conduction": 1.41}, "amorphous Al₂O₃": {"valence": -1.77, "conduction": 2.53}}}, "binding_energy_eV": {"against a free H atom": {"with both in charge 0": {"HSE06": 2.73, "HISS": 2.71, "r²SCAN": 2.66}, "with both in charge −1": {"HSE06": 2.79, "HISS": 2.62, "r²SCAN": 2.76}, "with both in charge −2": {"HSE06": 2.65, "HISS": 2.61, "r²SCAN": 2.6}, "at the valence edge": {"HSE06": 3.45, "HISS": 3.43, "r²SCAN": 3.2}, "at mid-gap": {"HSE06": 2.73, "HISS": 2.71, "r²SCAN": 2.66}, "at the conduction edge": {"HSE06": 2.79, "HISS": 2.62, "r²SCAN": 2.76}}, "against interstitial H, as found at one place 0.4 Å into the amorphous Al₂O₃": {"at the valence edge, where HSE06 gives that the charge +1": {"HSE06": -0.19, "r²SCAN": -0.15}, "at mid-gap, where HSE06 gives that the charge +1": {"HSE06": -0.04, "r²SCAN": 0.01}, "at the conduction edge, where HSE06 gives that the charge −1": {"HSE06": 0.48, "r²SCAN": 0.55}}}, "reaction_energy_at_mid-gap_eV": {"exchanging atoms with H₂ molecules": {"HSE06": -0.46, "HISS": -0.44, "r²SCAN": -0.32}}, "effect on the gap of monolayer WSe₂": {"bare, it has a deep level in the gap; with the passivant, it has a deep level in the gap, but in charge +1 the passivant has left the vacancy": ["HSE06", "HISS", "TASK", "r²SCAN"]}, "lowest_held_charges_as_the_Fermi_level_rises_through_that_gap": {"bare": {"HSE06": ["0", "−1"], "HISS": ["0", "−1"], "TASK": ["0", "−1"], "r²SCAN": ["0", "−1"]}, "passivated": {"HSE06": ["+1", "0", "−1"], "HISS": ["+1", "0", "−1"], "TASK": ["+1", "0", "−1"], "r²SCAN": ["+1", "0", "−1"]}}, "charge_transition_levels_eV": {"bare": {"0/−1": {"HSE06": 1.23, "HISS": 1.16, "TASK": 1.22, "r²SCAN": 1.09}, "−1/−2": {"HSE06": 1.86, "HISS": 1.93, "TASK": 1.87, "r²SCAN": 1.64}}, "passivated": {"+1/0": {"HSE06": 0.73, "HISS": 0.72, "TASK": 0.46, "r²SCAN": 0.54}, "0/−1": {"HSE06": 1.17, "HISS": 1.24, "TASK": 1.27, "r²SCAN": 0.98}, "−1/−2": {"HSE06": 2.0, "HISS": 1.95, "TASK": 2.17, "r²SCAN": 1.81}}}, "agreement_of_the_functionals": {"spread_of_the_binding_energy_at_mid-gap": "0.07 eV, or 3% of HSE06's binding energy", "all_give_the_reaction_with_the_elements_one_sign": true}, "bare_at_mid-gap_in_HSE06": [{"charge": "0", "net_spin_moment_mu_B": 0, "atoms": [{"atom": "W41", "bonds_angstrom": {"Se31": 2.496, "Se5": 2.498, "Se34": 2.514, "Se33": 2.53, "Se4": 2.534, "W29": 3.078, "W1": 3.091}, "iao_charge": 0.3, "iao_charge_in_the_clean_stack": 0.32}, {"atom": "W29", "bonds_angstrom": {"Se31": 2.493, "Se19": 2.513, "Se47": 2.518, "Se46": 2.525, "Se18": 2.528, "W41": 3.078, "W1": 3.089}, "iao_charge": 0.3, "iao_charge_in_the_clean_stack": 0.32}, {"atom": "W1", "bonds_angstrom": {"Se31": 2.495, "Se3": 2.51, "Se16": 2.516, "Se15": 2.522, "Se2": 2.526, "W29": 3.089, "W41": 3.091}, "iao_charge": 0.3, "iao_charge_in_the_clean_stack": 0.32}], "distances_across_the_defect_angstrom": {"W41–W29": 3.08, "W29–W1": 3.09, "W41–W1": 3.09}, "largest_move_of_a_host_atom_angstrom": {"within 5 Å": 0.59, "beyond": 0.6}, "localised_orbitals": [{"eV": 1.49, "spin": "both", "filling": 0.0, "share_on_the_near_atoms": 0.72, "largest_shares": {"W1": 0.27, "W41": 0.14, "W29": 0.14}}, {"eV": 1.56, "spin": "both", "filling": 0.0, "share_on_the_near_atoms": 0.71, "largest_shares": {"W29": 0.23, "W41": 0.22, "W1": 0.1}}], "included_correction_for_periodic_images_eV": 0.0}], "passivated_in_HSE06": [{"charge": "+1", "net_spin_moment_mu_B": 0, "atoms": [{"atom": "H221", "bonds_angstrom": {"O116": 0.971}, "iao_charge": 0.36}, {"atom": "Al106", "bonds_angstrom": {"O147": 1.718, "O184": 1.798, "O156": 1.845, "O191": 1.917}, "bond_angles_degrees": [80.3, 88.4, 103.1, 115.9, 127.5, 142.2], "iao_charge": 1.38, "iao_charge_in_the_clean_stack": 1.32}, {"atom": "O116", "bonds_angstrom": {"H221": 0.971, "Al78": 1.785, "Al92": 1.827}, "bond_angles_degrees": [106.6, 125.4, 127.1], "iao_charge": -0.81, "iao_charge_in_the_clean_stack": -0.92}], "new_bonds_angstrom": {"Al98–O114": 2.17, "Al106–O156": 1.84, "O116–H221": 0.97}, "broken_bonds_angstrom": {"Al106–O116": 3.14}, "largest_move_of_a_host_atom_angstrom": {"within 5 Å": 0.93, "beyond": 0.77}, "included_correction_for_periodic_images_eV": 0.14}, {"charge": "0", "net_spin_moment_mu_B": 1, "atoms": [{"atom": "H221", "bonds_angstrom": {"W41": 1.903, "W29": 1.904}, "bond_angles_degrees": [107.6], "iao_charge": -0.21}, {"atom": "W1", "bonds_angstrom": {"Se3": 2.495, "Se16": 2.5, "Se31": 2.505, "Se15": 2.515, "Se2": 2.52}, "iao_charge": 0.33, "iao_charge_in_the_clean_stack": 0.32}], "new_bonds_angstrom": {"W29–H221": 1.9, "W41–H221": 1.9}, "largest_move_of_a_host_atom_angstrom": {"within 5 Å": 0.48, "beyond": 0.42}, "hirshfeld_spins": {"W1": 0.71}, "hyperfine_couplings_MHz": [{"atom": "W1", "isotope": "W-183", "isotropic": -0.6, "principal_values": [-41.2, 3.6, 35.8]}, {"atom": "Se15", "isotope": "Se-77", "isotropic": -8.2, "principal_values": [-29.7, -8.3, 13.5]}, {"atom": "Se47", "isotope": "Se-77", "isotropic": 1.7, "principal_values": [-10.4, -8.6, 24.1]}, {"atom": "H221", "isotope": "H-1", "isotropic": 4.8, "principal_values": [-1.3, 0.2, 15.5]}], "localised_orbitals": [{"eV": 0.1, "spin": "up", "filling": 1.0, "share_on_the_near_atoms": 0.71, "largest_shares": {"W1": 0.39, "H221": 0.07}}, {"eV": 1.43, "spin": "up", "filling": 0.0, "share_on_the_near_atoms": 0.8, "largest_shares": {"W29": 0.23, "W41": 0.22, "H221": 0.1, "W1": 0.06}}, {"eV": 1.48, "spin": "down", "filling": 0.0, "share_on_the_near_atoms": 0.76, "largest_shares": {"W29": 0.18, "W41": 0.18, "W1": 0.11, "H221": 0.09}}, {"eV": 1.55, "spin": "down", "filling": 0.0, "share_on_the_near_atoms": 0.72, "largest_shares": {"W1": 0.21, "W29": 0.11, "W41": 0.11, "H221": 0.08}}], "included_correction_for_periodic_images_eV": 0.0, "near_atoms_angstrom": {"H221": [0.0, 0.0, 0.0], "W41": [0.37, 1.57, -1.01], "W29": [-1.16, -1.09, -1.04], "W1": [2.13, -1.21, -1.12], "Se31": [0.47, -0.25, -2.73], "Se18": [-2.82, -0.23, 0.65], "Se33": [-1.21, 2.57, 0.68], "Se46": [-1.18, -3.01, 0.6], "Se4": [2.04, 2.53, 0.65], "W32": [-2.84, 1.66, -1.0], "Se15": [2.09, -3.02, 0.62], "Se2": [3.7, -0.27, 0.61], "Se34": [-1.2, 2.64, -2.63], "Se19": [-2.83, -0.23, -2.68], "O184": [1.81, -0.6, 3.44], "Al106": [0.12, -0.79, 3.91], "W48": [0.46, -4.01, -1.01], "Se16": [2.11, -3.13, -2.72], "Se3": [3.8, -0.24, -2.7]}}, {"charge": "−1", "net_spin_moment_mu_B": 0, "atoms": [{"atom": "H221", "bonds_angstrom": {"W1": 1.784, "W41": 2.146}, "bond_angles_degrees": [109.6], "iao_charge": -0.18}], "new_bonds_angstrom": {"W1–H221": 1.78, "W41–H221": 2.15}, "largest_move_of_a_host_atom_angstrom": {"within 5 Å": 0.56, "beyond": 0.92}, "localised_orbitals": [{"eV": 0.79, "spin": "both", "filling": 1.0, "share_on_the_near_atoms": 0.75, "largest_shares": {"W29": 0.18, "W1": 0.14, "W41": 0.12, "H221": 0.09}}], "included_correction_for_periodic_images_eV": 0.04}, {"charge": "−2", "net_spin_moment_mu_B": 1, "atoms": [{"atom": "H221", "bonds_angstrom": {"W41": 1.843, "W29": 1.92}, "bond_angles_degrees": [111.8], "iao_charge": -0.18}, {"atom": "W29", "bonds_angstrom": {"H221": 1.92, "Se31": 2.508, "Se46": 2.517, "Se18": 2.522, "Se19": 2.526, "Se47": 2.538}, "iao_charge": 0.31, "iao_charge_in_the_clean_stack": 0.32}, {"atom": "W41", "bonds_angstrom": {"H221": 1.843, "Se34": 2.49, "Se33": 2.509, "Se31": 2.522, "Se5": 2.546, "Se4": 2.55}, "iao_charge": 0.28, "iao_charge_in_the_clean_stack": 0.32}], "new_bonds_angstrom": {"W29–H221": 1.92, "W41–H221": 1.84}, "largest_move_of_a_host_atom_angstrom": {"within 5 Å": 0.66, "beyond": 1.05}, "hirshfeld_spins": {"W29": 0.57, "W41": 0.32, "W32": -0.11, "W1": 0.1}, "hyperfine_couplings_MHz": [{"atom": "W29", "isotope": "W-183", "isotropic": -43.1, "principal_values": [-79.3, -30.3, -19.6]}, {"atom": "H221", "isotope": "H-1", "isotropic": -59.4, "principal_values": [-77.4, -71.6, -29.2]}, {"atom": "Se19", "isotope": "Se-77", "isotropic": 2.2, "principal_values": [-20.8, -6.6, 34.0]}, {"atom": "W1", "isotope": "W-183", "isotropic": -24.7, "principal_values": [-31.5, -26.7, -15.7]}], "localised_orbitals": [{"eV": 1.59, "spin": "up", "filling": 1.0, "share_on_the_near_atoms": 0.75, "largest_shares": {"W1": 0.25, "W41": 0.15, "W29": 0.09, "H221": 0.08}}, {"eV": 1.71, "spin": "up", "filling": 1.0, "share_on_the_near_atoms": 0.78, "largest_shares": {"W29": 0.23, "W1": 0.18, "W41": 0.11, "H221": 0.09}}, {"eV": 1.74, "spin": "down", "filling": 1.0, "share_on_the_near_atoms": 0.72, "largest_shares": {"W1": 0.36, "W41": 0.08, "H221": 0.07}}], "included_correction_for_periodic_images_eV": 0.24}], "hydrogen's_vibrations_in_r²SCAN": {"charge": "0", "harmonic_modes_of_its_H_with_all_other_atoms_held_per_cm": [468, 1181, 1191], "their_zero_point_energy_eV": {"H": 0.176, "D": 0.125}}, "higher_forms_with_the_passivant": {"charge +1": {"r²SCAN": [{"eV_higher": 0.21, "net_spin_moment_mu_B": 0, "new_bonds_angstrom": {"W1–H221": 2.06, "W29–H221": 2.05, "W41–H221": 2.05}}, {"eV_higher": 0.79, "net_spin_moment_mu_B": 0, "new_bonds_angstrom": {"O147–H221": 0.98}, "broken_bonds_angstrom": {"Al92–O147": 3.01}}, {"eV_higher": 1.02, "net_spin_moment_mu_B": 0, "new_bonds_angstrom": {"O184–H221": 0.99}}]}, "charge 0": {"r²SCAN": [{"eV_higher": 0.03, "net_spin_moment_mu_B": 1, "new_bonds_angstrom": {"W1–H221": 1.9, "W41–H221": 1.92}}, {"eV_higher": 1.32, "net_spin_moment_mu_B": 1, "new_bonds_angstrom": {"Al88–O153": 2.13, "O184–H221": 1.0}}]}, "charge −1": {"HSE06": [{"eV_higher": 0.01, "net_spin_moment_mu_B": 2, "new_bonds_angstrom": {"W1–H221": 2.08, "W29–H221": 2.06, "W41–H221": 2.02}}], "r²SCAN": [{"eV_higher": 0.07, "net_spin_moment_mu_B": 0, "new_bonds_angstrom": {"W29–H221": 1.8, "W41–H221": 2.11}}, {"eV_higher": 0.08, "net_spin_moment_mu_B": 2, "new_bonds_angstrom": {"W1–H221": 2.07, "W29–H221": 2.05, "W41–H221": 2.03}}, {"eV_higher": 0.64, "net_spin_moment_mu_B": 0, "new_bonds_angstrom": {"Al88–O153": 2.14, "Al98–O114": 2.12, "Al106–O156": 1.84, "O116–H221": 0.99}, "broken_bonds_angstrom": {"Al106–O116": 3.08}}, {"eV_higher": 1.74, "net_spin_moment_mu_B": 0, "new_bonds_angstrom": {"Al88–O153": 2.14, "Al98–O114": 2.26, "Al106–O156": 2.09, "O184–H221": 0.99}}]}}, "run_times": ["r²SCAN relaxation in our DFT code, 20 runs (219 to 220 atoms): 133 to 2,478 s each on 16 vCPUs (AMD EPYC, AMD EPYC 9755, Intel Xeon, Intel Xeon 6975P-C).", "search of the defect's forms with the learned potential PET-MAD, 6 runs (219 to 221 atoms): 130 to 465 s each on 16 vCPUs (AMD EPYC).", "r²SCAN single point with a search for lower states in our DFT code, 4 runs (219 to 220 atoms): 331 to 660 s each on 16 vCPUs (AMD EPYC, AMD EPYC 9755, Intel Xeon, Intel Xeon 6975P-C).", "r²SCAN rough single points on the proposed forms in our DFT code, 11 runs (219 to 221 atoms): 74 to 158 s each on 16 vCPUs (AMD EPYC, AMD EPYC 9755, Intel Xeon, Intel Xeon 6975P-C).", "relaxations with a learned potential, and not DFT, 21 runs (219 to 221 atoms): 3 to 17 s each on one shared H100.", "r²SCAN relaxation in our DFT code, 81 runs (219 to 221 atoms): 14 to 48 s each on one H100.", "HSE06 relaxation in our DFT code (220 atoms): 34 s on one H200.", "HSE06 single point with a search for lower states in our DFT code (220 atoms): 45 s on one H200.", "HSE06 relaxation in our DFT code, 17 runs (219 to 221 atoms): 20 to 81 s each on one H100.", "HSE06 single point with a search for lower states in our DFT code, 10 runs (219 to 221 atoms): 40 to 65 s each on one H100.", "HISS single point with a search for lower states in our DFT code, 8 runs (219 to 220 atoms): 63 to 218 s each on one H100.", "TASK single point with a search for lower states in our DFT code, 7 runs (219 to 220 atoms): 18 to 46 s each on one H100.", "TASK single point with a search for lower states in our DFT code (220 atoms): 304 s on 16 vCPUs (AMD EPYC).", "r²SCAN single point with a search for lower states in our DFT code, 9 runs (220 to 221 atoms): 15 to 28 s each on one H100.", "r²SCAN displacements of hydrogen in our DFT code (220 atoms): 608 s on 16 vCPUs (Intel Xeon)."]}